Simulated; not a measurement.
{"subject": "Segregation of S in place of Ti to the (101) twin boundary of TiSi2 (C54)", "series": ["Guests in place of Ti at the (101) twin boundary of TiSi2 (C54), in which the guest changes", "S in place of Ti at the grain boundaries of TiSi2 (C54), in which the boundary changes"], "method": "Plane-wave PAW r²SCAN, at a cutoff of 360 eV, with no spin–orbit coupling, zero-point energy or entropy. The periodic cell has 168 sites and one guest for every 0.80 nm² of the boundary, 9.6 Å from its images. Its size is fixed, and its second boundary, whose atoms are held, is 14.5 Å away. The learned potential PET-MAD proposed forms at the boundary from 24 starts. r²SCAN relaxed 5 of those forms, mostly the likeliest to be lowest. The perfect crystal, in a cell of 96 sites, was searched likewise. Throughout, the perfect crystal included, the guest replaces one Ti atom. It may prefer another sort of site, which isn't compared here. A guest beside a vacancy wasn't tried, and a large one may lie lower there. Relaxations ran to 0.015 eV/Å, looser than the program's default, on 6 k-points with a Gaussian smearing of 0.25 eV. Each energy is a single point on 24 k-points, at a smearing of 0.15 eV, with a search for lower electronic states, extrapolated to no smearing. In those the program solves a few k-points and interpolates to the rest, which isn't its default, and the search's trials take a coarser mesh. The other cells' meshes are about as dense. The other methods are such single points on r²SCAN's lowest structures, scaled to their own volume of TiSi2: PBEsol (330 eV, lengths × 0.996) and RPBE (330 eV, lengths × 1.0114). Neighbours are an element's atoms up to 1.25 times as far as its nearest. A segregation energy is a form's energy less that of the guest's lowest form in the perfect crystal, so a negative one means that the boundary binds it. Whether the guest would dissolve or precipitate isn't tested.", "known_errors": "In our tests on 6 cases in conducting compounds, twice the area moved the lowest segregation energy by 0.03 eV on average (3% of the mean size, and at most 0.05 eV), and the change in the work of separation by 0.02 eV on average (2% of the mean size, and at most 0.03 eV). Harder searches on other potentials found a form over 0.05 eV lower, in the bulk or at the boundary, in 1 of 20 random cases, and on the faces in 1 of 20. The wider cells were of NiAl, RuAl and TiN, the searches were in those, ZrN and TaN, and neither had a silicide or an antisite.", "lab_check": "Too few measurements could be compared to pass or fail our segregation energies in conducting compounds. Against the only one, a loosely measured free energy in NiAl, r²SCAN bound the guest too strongly, by 438% of the measured size.", "clean_boundary": {"method": "r²SCAN", "crystal": "C54", "disorientation_deg": 58.59, "energy_J_m2": 0.306, "excess_volume_A": -0.12, "work_of_separation_J_m2": 3.55, "roomiest_hole_radius_A": 1.76, "roomiest_hole_radius_in_the_bulk_A": 1.74, "repeat_in_coincidence_cells": 1, "found_by": "A search of 928 trials on interatomic potentials, ranked by the learned PET-MAD, varied the grains' slide, the boundary's number of atoms and its repeat, at the crystal's composition. r²SCAN relaxed the lowest candidates, and this is the lowest of those that ended soundly, or the simplest that ties with it."}, "in_the_perfect_crystal": [{"form": "in place of Ti", "r²SCAN": {"site_without_the_guest": {"neighbours": "10 Si at a mean 2.67 Å and 4 Ti at a mean 3.19 Å", "Voronoi_volume_A3": 14.0}, "guest_off_that_site_A": 0.99, "guest_to_neighbours_A": {"Si": [2.15, 2.15], "Ti": [2.62, 2.62]}, "guest_Voronoi_volume_A3": 15.4, "largest_move_of_the_host_A": 0.37, "guest_Bader_charge_e": -1.48}}], "at_the_boundary": [{"form": "in place of Ti, 2.5 Å from the plane (the roomiest site)", "such_places_per_nm2": 9.95, "r²SCAN": {"site_without_the_guest": {"neighbours": "10 Si at a mean 2.67 Å and 4 Ti at a mean 3.19 Å", "Voronoi_volume_A3": 14.1}, "guest_off_that_site_A": 0.98, "guest_to_neighbours_A": {"Si": [2.15, 2.17], "Ti": [2.62, 2.64]}, "guest_Voronoi_volume_A3": 15.2, "largest_move_of_the_host_A": 0.36, "guest_Bader_charge_e": -1.47, "segregation_energy_eV": -0.4}}, {"form": "in place of Ti, 0.8 Å from the plane (the tightest site)", "such_places_per_nm2": 4.98, "r²SCAN": {"site_without_the_guest": {"neighbours": "10 Si at a mean 2.63 Å and 4 Ti at a mean 3.15 Å", "Voronoi_volume_A3": 13.5}, "guest_off_that_site_A": 0.97, "guest_to_neighbours_A": {"Si": [2.21, 2.33, 2.45, 2.5, 2.63], "Ti": [2.49]}, "guest_Voronoi_volume_A3": 14.1, "largest_move_of_the_host_A": 0.49, "guest_Bader_charge_e": -1.4, "segregation_energy_eV": 0.52}}], "lowest_form": {"segregation_energy_eV": {"r²SCAN": -0.4, "PBEsol": -0.37, "RPBE": -0.37}, "agreement": "The methods agree on the sign. In r²SCAN, PBEsol and RPBE the boundary binds the guest. They span 0.03 eV, or 8% of the largest."}, "cohesion": {"method": "The cell is parted at the weakest cut that was found for the clean boundary (others may be as weak) by 13 Å of vacuum, with a dipole correction, and relaxed. The change in the work of separation is the guest's energy on the faces less that in its lowest form at the boundary (Rice and Wang's measure), so a positive one strengthens it and a negative one embrittles it. This is ideal brittle parting, with no plasticity, and it matters only as far as the guest gathers there. r²SCAN relaxed 3 of the potential's forms on the faces.", "lab_check": "Too few measurements could be compared to pass or fail our changes to cohesion in conducting compounds. r²SCAN had the right sign for 0 of 2 guests that mechanical tests find to strengthen NiAl's boundaries, or for 2 of 2 with the guest left where the cut finds it. No other compound was checked.", "doubts": ["Some of these results are doubtful; see the notes after them."], "with_the_guest_in_its_lowest_form_on_or_just_under_either_face": {"form": "1.6 Å beyond the outermost plane of a face that ends in Si and Ti, with one Ti site left empty 3.3 Å away", "r²SCAN": {"site_without_the_guest": {"neighbours": "7 Si at a mean 2.59 Å and 3 Ti at a mean 3.14 Å"}, "guest_off_that_site_A": 3.29, "guest_to_neighbours_A": {"Si": [2.14], "Ti": [2.43, 2.51]}, "largest_move_of_the_host_A": 0.81, "guest_Bader_charge_e": -1.28, "change_in_work_function_eV": 0.24, "segregation_energy_eV": -4.91}, "change_in_work_of_separation_eV_per_guest": {"r²SCAN": -4.52, "PBEsol": -4.07, "RPBE": -4.24}, "at_this_coverage": {"r²SCAN": {"J_m2": -0.9, "percent_of_the_clean_work": -25.4}}, "agreement": "The methods agree on the sign. In r²SCAN, PBEsol and RPBE it lowers the work of separation of the boundary. They span 0.45 eV, or 10% of the largest."}, "with_the_guest_left_where_that_cut_finds_it": "the same form", "notes_on_the_results": {"doubts": ["The host's moves on the faces count from a stored cell, which moves by up to 0.6 Å with no guest.", "In r²SCAN, on the faces, the cell without the guest is magnetic, which may be an artefact."]}}, "structure": {"about": "The lowest form at the boundary, relaxed in r²SCAN, in Å, from the guest outwards. The boundary is normal to z.", "cell": [[8.228, 4.885, 0.0], [-8.228, 4.885, 0.0], [0.0, 0.0, 28.94]], "atoms": "S 0.00 0.00 0.00; Si 0.95 -1.86 0.47; Si -1.00 -0.51 -1.85; Ti -2.04 -1.57 0.45; Ti 2.03 -0.45 -1.62; Si -1.52 -0.16 2.55; Si 1.41 2.04 -1.72; Si 2.88 0.87 0.45; Si 1.47 -0.32 2.66; Si -1.46 2.13 -1.68; Si -2.92 0.88 0.51; Si 0.64 3.15 0.50; Si -0.64 2.15 2.37; Si -0.67 -2.52 2.47; Si -1.36 -2.92 -1.62; Si 1.29 -2.90 -1.70; Si 3.40 -1.59 0.45; Si 0.68 0.71 -3.71; Si -3.46 -0.42 -1.62; Ti 2.08 2.12 2.52; Ti -2.08 3.30 0.53; Ti -0.02 -1.74 -3.74; Ti -0.05 -4.11 0.49; Ti 2.04 -2.75 2.52; Ti -2.10 0.76 -3.69; Ti -0.04 0.85 4.48; Ti 4.10 -0.31 2.51; Si -3.53 2.12 2.54; Ti 4.11 2.00 -1.64; Ti -0.04 3.17 -3.70; Ti -4.18 -0.33 2.50; Ti -4.18 2.01 -1.64; Si 0.69 -1.59 4.61; Si 2.75 -1.71 -3.73; Si -2.83 -1.71 -3.74; Si 3.36 0.73 -3.72; Si -3.47 -2.75 2.51; Si 4.81 -0.45 -1.64; Si -4.89 -1.61 0.42; Ti -2.09 -1.61 4.56; Si -2.83 0.84 4.56; Si 2.78 0.86 4.60; Si 5.42 0.87 0.46; Si -5.46 0.81 0.44; Si 2.75 3.17 -3.72; Si 0.70 3.29 4.51; Si 0.67 -4.18 -3.75; Si -2.83 3.19 -3.72; Si 3.36 -1.59 4.59; Ti -2.06 3.28 4.47; Si -1.36 -0.53 -5.78; Si 1.30 -0.55 -5.80; Ti -0.04 -4.02 4.47; Si -0.76 1.92 -5.79; Si -4.88 0.73 -3.73; Ti 2.02 1.89 -5.81; Ti -6.21 -0.44 -1.64; Si -0.77 -2.98 -5.80; Si -0.76 -0.41 6.62; Ti 2.01 -2.99 -5.81; Si -4.87 -1.59 4.59; Ti 2.04 -0.44 6.65; Si -3.44 1.90 -5.80; Si -1.35 2.03 6.60; Si 1.31 2.01 6.63; Ti 4.08 -0.55 -5.81; Si 5.42 0.84 4.55; Ti -4.15 -0.55 -5.81; Si -5.47 0.84 4.57; Ti 6.13 0.74 -3.71; Si 6.80 -0.13 2.51; Si -6.83 -0.33 2.47; Si -1.35 -2.86 6.63; Si 1.32 -2.88 6.65; Si -3.42 -0.44 6.65; Si 7.50 -0.42 -1.63; Si 4.80 1.89 -5.80; Ti -0.03 0.63 -7.85; Ti 4.10 2.01 6.64; Ti -4.14 2.01 6.64; Si 0.69 -1.81 -7.86; Si 4.82 -0.44 6.63; Ti -2.09 -1.81 -7.86; Si -2.81 0.63 -7.86; Si 2.76 0.60 -7.89; Si 0.69 3.07 -7.86; Ti -2.09 3.07 -7.85; Si 0.70 0.74 8.70; Si 3.35 -1.84 -7.89; Ti -0.02 -1.70 8.69; Ti -0.03 -4.26 -7.86; Ti -2.08 0.74 8.68; Si 6.85 -0.53 -5.79; Si -6.92 -0.56 -5.80; Ti -6.20 -0.43 6.63; Ti -0.03 3.18 8.68; Si 2.76 -1.72 8.72; Si -2.80 -1.70 8.71; Si 3.37 0.72 8.71; Si -4.88 -1.84 -7.89; Si 5.41 0.63 -7.86; Si -5.47 0.60 -7.89; Si 2.75 3.17 8.71; Si 0.69 -4.15 8.71; Si -2.80 3.18 8.70; Si -0.76 -0.65 -9.91; Si 7.48 -0.41 6.59; Si -4.86 0.72 8.71; Si -1.36 1.80 -9.91; Si 1.29 1.78 -9.95; Ti 2.03 -0.66 -10.00; Si -1.36 -3.09 -9.91; Si 1.29 -3.10 -9.94; Si -3.41 -0.66 -9.94; Ti 6.14 0.74 8.69; Si -0.77 4.24 -9.92; Si -1.36 -0.53 10.77; Si 1.31 -0.54 10.77; Ti 4.07 1.79 -10.00; Si -0.75 1.92 10.76; Ti -4.15 1.79 -10.00; Si 4.82 -0.66 -9.94; Ti 2.03 1.90 10.79; Si -0.75 -2.97 10.77; Ti 2.03 -2.99 10.80; Si -3.42 1.90 10.77; Ti 4.09 -0.55 10.80; Ti -4.14 -0.55 10.80; Ti -6.19 -0.66 -10.00; Si 4.80 1.90 10.77; Si 0.59 0.52 -11.98; Ti -0.05 -1.93 -11.98; Ti -2.07 0.52 -11.98; Ti -0.05 2.96 -11.98; Si -2.71 -1.92 -11.98; Si 2.65 -2.13 -11.98; Si 3.45 0.31 -11.98; Si 2.65 2.75 -11.98; Si -2.71 2.96 -11.98; Si 0.59 -4.37 -11.98; Si 6.87 -0.53 10.77; Si -6.91 -0.55 10.77; Ti -0.03 0.63 12.84; Si -4.77 0.31 -11.98; Si 0.69 -1.81 12.84; Ti -2.09 -1.81 12.84; Si -2.81 0.63 12.84; Si 2.76 0.60 12.87; Si 0.69 3.08 12.84; Ti -2.09 3.07 12.84; Si 3.35 -1.84 12.87; Ti 6.16 0.52 -11.98; Ti -0.03 -4.25 12.84; Si -4.88 -1.84 12.87; Si 5.42 0.63 12.84; Si -5.47 0.60 12.87; Si -0.76 -0.65 -14.04; Ti 2.03 -0.66 -13.96; Si 1.29 1.78 -14.01; Si -1.36 1.80 -14.04; Si 1.29 -3.10 -14.01; Si -3.41 -0.66 -14.01; Si -1.36 -3.09 -14.04; Ti 4.07 1.79 -13.96; Ti -4.15 1.79 -13.96; Si -0.76 4.24 -14.04; Si 4.82 -0.66 -14.01; Ti -6.19 -0.66 -13.96"}, "run_times": ["relaxations with the learned potential PET-MAD, which propose the guest's sites, 3 runs (96 to 168 atoms): 126 to 506 s each on 16 vCPUs (AMD EPYC, Intel Xeon).", "r²SCAN relaxation, 12 runs (96 to 168 atoms): 66 to 415 s each on 8 vCPUs (AMD EPYC, Intel Xeon).", "r²SCAN single point, with a search for lower electronic states, in the DFT code, 2 runs (96 atoms): 284 to 298 s each on 8 vCPUs (AMD EPYC).", "PBEsol stresses of the perfect crystal, for its lattice, in the DFT code (6 atoms): 76 s on 16 vCPUs (AMD EPYC).", "PBEsol single point, with a search for lower electronic states, in the DFT code, 2 runs (96 atoms): 162 to 220 s each on 8 vCPUs (AMD EPYC).", "RPBE stresses of the perfect crystal, for its lattice, in the DFT code (6 atoms): 59 s on 16 vCPUs (AMD EPYC).", "RPBE single point, with a search for lower electronic states, in the DFT code, 2 runs (96 atoms): 164 to 169 s each on 8 vCPUs (AMD EPYC, Intel Xeon).", "r²SCAN single point, with a search for lower electronic states, in the DFT code, 4 runs (168 atoms): 27 to 74 s each on one H200.", "r²SCAN single point, with a search for lower electronic states, in the DFT code (168 atoms): 552 s on 16 vCPUs (AMD EPYC).", "PBEsol single point, with a search for lower electronic states, in the DFT code (168 atoms): 366 s on 16 vCPUs (Intel Xeon).", "PBEsol single point, with a search for lower electronic states, in the DFT code, 3 runs (168 atoms): 18 to 33 s each on one H200.", "RPBE single point, with a search for lower electronic states, in the DFT code, 2 runs (168 atoms): 246 to 307 s each on 16 vCPUs (AMD EPYC).", "r²SCAN relaxation, in which at least one calculation stopped for want of memory, 7 runs: 290 to 947 s each on 8 vCPUs (AMD EPYC, Intel Xeon).", "r²SCAN relaxation, 3 runs (168 atoms): 1,142 to 1,345 s each on 16 vCPUs (AMD EPYC, Intel Xeon).", "r²SCAN relaxation, 4 runs (168 atoms): 33 to 45 s each on one H200.", "RPBE single point, with a search for lower electronic states, in the DFT code, 2 runs (168 atoms): 25 to 27 s each on one H200."]}